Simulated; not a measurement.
{"formula": "Ag4I3Br", "space_group": "I-42m", "property": "relaxed structure and formation energy", "method": {"name": "r²SCAN+rVV10", "program": "our DFT code"}, "notes": ["A learned potential took the relaxation's first steps, and DFT finished it. No distortion of lower symmetry was looked for, except any that an order of spins or orbitals brings, so the crystal may be unstable against one.", "The values with spin–orbit coupling rest on a further run, with no atom moved. All the others leave it out. In our tests on six compounds, our DFT code and VASP differed by 0.01 eV per atom on average in the coupling's effect on the formation energy.", "The hull is built from a list of measured and predicted phases of these elements, in the same method. Most of those were relaxed by a learned potential and then loosely by DFT, which in a few left the potential's cell as it was.", "In our tests the cohesive energies of 22 transition metals missed by 0.4 eV per atom on average, and a compound carries its elements' errors in proportion.", "A label such as I1 counts that element's sites, in the structure's order.", "The formation energy is relative to fcc Ag, solid I₂ and solid Br₂.", "r²SCAN+rVV10 puts Cu's and Ag's filled d levels too high, so such a compound's gap is typically 1 to 2 eV too narrow, and can close.", "With spin–orbit coupling a gap in r²SCAN+rVV10 is usually too narrow, so it needn't be nearer the real one than the gap without."], "caution": "Some of these results are doubtful; see the notes after them.", "values": {"formation_energy_eV_per_atom": -0.274, "energy_above_hull_meV_per_atom": 37, "cohesive_energy_eV_per_atom": 2.59, "band_gap_eV": 1.65, "gap_is_direct": true, "least_direct_gap_eV": 1.65, "density_g_per_cm3": 5.56, "volume_Å3_per_atom": 33.3, "magnetic_order": "none", "formation_energy_with_spin_orbit_eV_per_atom": -0.261, "band_gap_with_spin_orbit_eV": 1.47, "least_direct_gap_with_spin_orbit_eV": 1.47, "dimensions_of_bonding": 3, "is_polar": false, "nearest_neighbours_Å": {"Ag–Br": 2.71, "Ag–I": 2.81}, "neighbours": {"Ag": "1 Br at 2.71 Å and 3 I (2 at 2.81 and 1 at 2.82 Å) [AgBrI₃ tetrahedron]", "I1": "4 Ag at 2.82 Å", "I2": "4 Ag at 2.81 Å", "Br": "4 Ag at 2.71 Å"}, "lowest_mixture_of_other_formulas": [{"formula": "AgI", "space_group": "P6_3mc", "share_of_atoms": 0.75, "formation_energy_eV_per_atom": -0.269, "structure_is_from": "the Materials Project"}, {"formula": "AgBr", "space_group": "Fm-3m", "share_of_atoms": 0.25, "formation_energy_eV_per_atom": -0.436, "structure_is_from": "the Materials Project"}], "energy_above_that_mixture_meV_per_atom": 37}, "structure": {"cell": {"a": 6.435, "c": 12.868}, "sites": [["Ag", "8i", 0.2425, 0.2425, 0.3783], ["I", "2a", 0, 0, 0], ["I", "4d", 0, 0.5, 0.25], ["Br", "2b", 0, 0, 0.5]], "relaxed_in": "r²SCAN+rVV10", "before_relaxation": {"source": "a calculated one from the Open Quantum Materials Database", "space_group": "I-42m", "cell": {"a": 6.46, "c": 13.064}, "sites": [["Ag", "8i", 0.2438, 0.2438, 0.3779], ["I", "2a", 0, 0, 0], ["I", "4d", 0, 0.5, 0.25], ["Br", "2b", 0, 0, 0.5]]}}, "notes_on_the_results": {"notes": ["Through its 3 I and 1 Br, Ag shares corners with 12 Ag (Ag–Br/I–Ag 108 to 112°).", "Another structure of this formula, one from Alexandria in space group Pmn2_1, lies 1 meV per atom below the crystal, which counts as a tie, and has nearly the same volume.", "No moments survive from a start with parallel spins.", "The band gap is direct, at Γ."], "on_the_method": {"known_error": "On compounds with a large volume per atom in our tests, it missed measured formation enthalpies by 0.06 eV per atom and volumes by 1.7% on average. Its competing phases and elements may have used any of our builds. Put on one zero, their energies agreed within 0.13 meV per atom in nine of ten, but about one magnetic run in fifty ended in another state."}}, "run_times": {"relaxation_and_ground_state": ["The learned potential PET-MAD, first guess at the structure, which DFT may not use (8 atoms): 18 s on 4 vCPUs (AMD EPYC).", "Our DFT code, r²SCAN+rVV10 single point, 3 runs (8 atoms): from 8 s (3×3×3 k-mesh) to 21 s (32 k-points, spin-polarised) on 4 vCPUs (Intel Xeon), summing to 45 s.", "Our DFT code, r²SCAN+rVV10 relaxation (8 atoms, 32 k-points, 5 steps): 33 s on 4 vCPUs (Intel Xeon).", "Our DFT code, r²SCAN+rVV10 single point with band energies, 2 runs (8 atoms, 32 k-points): 14 s (bands at 3 k-points) and 29 s (bands at 39 k-points) on 4 vCPUs (Intel Xeon).", "Our DFT code, r²SCAN+rVV10+SOC single point with band energies, 2 runs (8 atoms, 3×3×3 k-mesh): 10 s (bands at 8 k-points) and 12 s (with a search for the band edges over many further k-points) on 16 vCPUs.", "Together these used 15 vCPU-minutes."]}}